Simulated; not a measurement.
{"material": "amorphous Sc₀.₈Ti₀.₂O₁.₆ on GaN", "family": "amorphous insulators on GaN and silicon carbide", "design": {"channel": "GaN", "host": "Sc", "guest": "Ti", "share": 0.2, "nitrogen": 0}, "what": "one periodic stack of amorphous Sc₀.₈Ti₀.₂O₁.₆ and GaN(0001), with two interfaces", "formula": "Ga120Sc36Ti9H18N120O81", "method": "Quenched from the melt with the learned potential PET-MAD, and partly relaxed in r²SCAN with the channel's inner planes held. The barriers use this stack's line-up, HSE06 edges for the channel, and dielectric-dependent PBE0 edges for the vibrating glass. The channel is two mirrored halves, whose backs are capped with hydrogen and face each other across a gap.", "check_against_measurements": {"summary": "Barriers for holes were compared with 18 photoemission values from three groups, mostly of simple oxides on GaN. A change of insulator within one group's values was 0.63 eV off, against 1.03 eV for predicting no change, but among the metal oxides alone it was hardly better than predicting no change. Barriers for electrons failed the same check (1.6 eV off, no better than no change), and oxynitrides, the interface's own dipole and the other properties are unchecked.", "properties": {"barrier for holes": {"bar": "missed, with an error in a change of 0.63 eV, where 0.5 was allowed and predicting no change gives 1.03", "least_change_taken_as_resolved": "0.65 eV"}}, "failed": {"barrier for electrons": "an error in a change of 1.63 eV, against a bar of 0.50 and 1.60 for predicting no change"}}, "known_limit": "Against 12 measured cases on GaN and SiC, ten of this method's conduction edges were within about 0.8 eV, as often high as low. MgO's was about 3 eV too low, and that of an oxide of Al and Ti 1.5 eV too high. So a change in the barrier for electrons between insulators was no better than predicting none.", "caveats": ["By our own rule, a cell is partly crystallised if its cations' strongest Bragg peak is over half a perfect crystal's. Glassy ones have 0.15 to 0.4 of it, and some lie between.", "The hybrid's gaps of these glasses can miss those of real films by about 2 eV either way. Silica's is 9.9 eV against a measured 8.9 (Afanas'ev and Stesmans, 2000), and MgO's barriers on GaN are 2.3 eV for holes and 0.1 for electrons, against a measured 1.2 and 2.8 (Supardan and colleagues, 2019)."], "quench_ps": 13.8, "partly_crystallised": false, "strongest_bragg_peak_of_the_cations": 0.451, "barriers_ev": {"electrons": 1.1, "holes": 1.285}, "r2scan_gap_at_one_k_point_ev": 2.4, "largest_force_left_ev_angstrom": 0.105, "structure_from_learned_potential": {"lattice_angstrom": [[9.567, 5.524, 0.0], [-9.567, 5.524, 0.0], [0.0, 0.0, 46.754]], "sites_fractional": [["Ga", 0.0, 0.5001, 0.5994], ["Ga", 0.1707, 0.8366, 0.5997], ["Ga", 0.9999, 0.0014, 0.6001], ["Ga", 0.1682, 0.3333, 0.5991], ["Ga", 0.3338, 0.6662, 0.5996], ["Ga", 0.3353, 0.1672, 0.6011], ["Ga", 0.504, 0.5034, 0.6003], ["Ga", 0.6708, 0.8349, 0.6013], ["Ga", 0.5009, 0.0023, 0.5997], ["Ga", 0.6668, 0.3351, 0.6001], ["Ga", 0.8353, 0.6675, 0.6004], ["Ga", 0.835, 0.1665, 0.6], ["N", 0.1676, 0.6676, 0.5864], ["N", 0.3357, 0.0024, 0.5858], ["N", 0.1684, 0.1667, 0.5869], ["N", 0.3365, 0.5013, 0.5863], ["N", 0.502, 0.8336, 0.5873], ["N", 0.5005, 0.3349, 0.5864], ["N", 0.6705, 0.6697, 0.5866], ["N", 0.8333, 0.9999, 0.586], ["N", 0.6682, 0.1686, 0.5864], ["N", 0.8346, 0.5013, 0.5865], ["N", 0.0014, 0.834, 0.5866], ["N", 0.0003, 0.3336, 0.5861], ["Ga", 0.1668, 0.667, 0.5445], ["Ga", 0.3337, 0.0007, 0.5445], ["Ga", 0.1671, 0.1664, 0.5448], ["Ga", 0.3342, 0.5003, 0.5445], ["Ga", 0.5007, 0.8335, 0.545], ["Ga", 0.4999, 0.3334, 0.5448], ["Ga", 0.6673, 0.6673, 0.5448], ["Ga", 0.8331, 0.9997, 0.5446], ["Ga", 0.6669, 0.167, 0.5447], ["Ga", 0.8333, 0.5002, 0.5446], ["Ga", 1.0, 0.8333, 0.5448], ["Ga", 0.9997, 0.3331, 0.5445], ["N", 0.0, 0.5, 0.5309], ["N", 0.1667, 0.8333, 0.5309], ["N", 0.0, 0.0, 0.5309], ["N", 0.1667, 0.3333, 0.5309], ["N", 0.3333, 0.6667, 0.5309], ["N", 0.3333, 0.1667, 0.5309], ["N", 0.5, 0.5, 0.5309], ["N", 0.6667, 0.8333, 0.5309], ["N", 0.5, 0.0, 0.5309], ["N", 0.6667, 0.3333, 0.5309], ["N", 0.8333, 0.6667, 0.5309], ["N", 0.8333, 0.1667, 0.5309], ["Ga", 0.0, 0.5, 0.489], ["Ga", 0.1667, 0.8333, 0.489], ["Ga", 0.0, 0.0, 0.489], ["Ga", 0.1667, 0.3333, 0.489], ["Ga", 0.3333, 0.6667, 0.489], ["Ga", 0.3333, 0.1667, 0.489], ["Ga", 0.5, 0.5, 0.489], ["Ga", 0.6667, 0.8333, 0.489], ["Ga", 0.5, 0.0, 0.489], ["Ga", 0.6667, 0.3333, 0.489], ["Ga", 0.8333, 0.6667, 0.489], ["Ga", 0.8333, 0.1667, 0.489], ["N", 0.1667, 0.6667, 0.4753], ["N", 0.3333, 1.0, 0.4753], ["N", 0.1667, 0.1667, 0.4753], ["N", 0.3333, 0.5, 0.4753], ["N", 0.5, 0.8333, 0.4753], ["N", 0.5, 0.3333, 0.4753], ["N", 0.6667, 0.6667, 0.4753], ["N", 0.8333, 1.0, 0.4753], ["N", 0.6667, 0.1667, 0.4753], ["N", 0.8333, 0.5, 0.4753], ["N", 0.0, 0.8333, 0.4753], ["N", 1.0, 0.3333, 0.4753], ["Ga", 0.1667, 0.6667, 0.4335], ["Ga", 0.3333, 1.0, 0.4335], ["Ga", 0.1667, 0.1667, 0.4335], ["Ga", 0.3333, 0.5, 0.4335], ["Ga", 0.5, 0.8333, 0.4335], ["Ga", 0.5, 0.3333, 0.4335], ["Ga", 0.6667, 0.6667, 0.4335], ["Ga", 0.8333, 1.0, 0.4335], ["Ga", 0.6667, 0.1667, 0.4335], ["Ga", 0.8333, 0.5, 0.4335], ["Ga", 0.0, 0.8333, 0.4335], ["Ga", 1.0, 0.3333, 0.4335], ["N", 0.0, 0.5, 0.4198], ["N", 0.1667, 0.8333, 0.4198], ["N", 0.0, 0.0, 0.4198], ["N", 0.1667, 0.3333, 0.4198], ["N", 0.3333, 0.6667, 0.4198], ["N", 0.3333, 0.1667, 0.4198], ["N", 0.5, 0.5, 0.4198], ["N", 0.6667, 0.8333, 0.4198], ["N", 0.5, 0.0, 0.4198], ["N", 0.6667, 0.3333, 0.4198], ["N", 0.8333, 0.6667, 0.4198], ["N", 0.8333, 0.1667, 0.4198], ["Ga", 0.0, 0.5, 0.3779], ["Ga", 0.1667, 0.8333, 0.3779], ["Ga", 0.0, 0.0, 0.3779], ["Ga", 0.1667, 0.3333, 0.3779], ["Ga", 0.3333, 0.6667, 0.3779], ["Ga", 0.3333, 0.1667, 0.3779], ["Ga", 0.5, 0.5, 0.3779], ["Ga", 0.6667, 0.8333, 0.3779], ["Ga", 0.5, 0.0, 0.3779], ["Ga", 0.6667, 0.3333, 0.3779], ["Ga", 0.8333, 0.6667, 0.3779], ["Ga", 0.8333, 0.1667, 0.3779], ["N", 0.1667, 0.6667, 0.3642], ["N", 0.3333, 1.0, 0.3642], ["N", 0.1667, 0.1667, 0.3642], ["N", 0.3333, 0.5, 0.3642], ["N", 0.5, 0.8333, 0.3642], ["N", 0.5, 0.3333, 0.3642], ["N", 0.6667, 0.6667, 0.3642], ["N", 0.8333, 1.0, 0.3642], ["N", 0.6667, 0.1667, 0.3642], ["N", 0.8333, 0.5, 0.3642], ["N", 0.0, 0.8333, 0.3642], ["N", 1.0, 0.3333, 0.3642], ["H", 0.3333, 1.0, 0.3424], ["H", 0.1667, 0.1667, 0.3424], ["H", 0.3333, 0.5, 0.3424], ["H", 0.5, 0.8333, 0.3424], ["H", 0.6667, 0.6667, 0.3424], ["H", 0.6667, 0.1667, 0.3424], ["H", 0.8333, 0.5, 0.3424], ["H", 0.0, 0.8333, 0.3424], ["H", 1.0, 0.3333, 0.3424], ["Ga", 0.9991, 0.4981, 0.0005], ["Ga", 0.166, 0.8329, 0.9996], ["Ga", 0.9974, 0.9955, 0.9998], ["Ga", 0.1672, 0.334, 0.9997], ["Ga", 0.332, 0.6625, 0.0013], ["Ga", 0.3338, 0.1656, 0.0001], ["Ga", 0.4979, 0.497, 0.9984], ["Ga", 0.6692, 0.831, 0.0005], ["Ga", 0.499, 0.0011, 0.002], ["Ga", 0.6623, 0.3315, 0.9994], ["Ga", 0.8338, 0.6648, 0.9975], ["Ga", 0.8317, 0.1621, 0.0002], ["N", 0.1659, 0.6659, 0.0136], ["N", 0.3302, 0.9983, 0.0144], ["N", 0.1648, 0.1644, 0.0131], ["N", 0.3342, 0.4982, 0.0141], ["N", 0.5006, 0.8314, 0.0136], ["N", 0.4984, 0.3328, 0.0136], ["N", 0.666, 0.6625, 0.0128], ["N", 0.833, 0.9976, 0.0141], ["N", 0.667, 0.1676, 0.014], ["N", 0.8312, 0.4983, 0.0129], ["N", 0.9987, 0.8302, 0.0133], ["N", 0.9993, 0.331, 0.0136], ["Ga", 0.1666, 0.6669, 0.0555], ["Ga", 0.3324, 0.9998, 0.0558], ["Ga", 0.1664, 0.1663, 0.0551], ["Ga", 0.3339, 0.4994, 0.0556], ["Ga", 0.5004, 0.833, 0.0556], ["Ga", 0.4999, 0.3336, 0.0553], ["Ga", 0.6668, 0.6656, 0.0548], ["Ga", 0.8335, 0.9998, 0.0557], ["Ga", 0.6672, 0.1675, 0.0556], ["Ga", 0.8328, 0.5002, 0.0549], ["Ga", 0.9996, 0.8326, 0.0551], ["Ga", 0.0002, 0.3331, 0.0553], ["N", 0.0, 0.5, 0.0692], ["N", 0.1667, 0.8333, 0.0692], ["N", 0.0, 0.0, 0.0692], ["N", 0.1667, 0.3333, 0.0692], ["N", 0.3333, 0.6667, 0.0692], ["N", 0.3333, 0.1667, 0.0692], ["N", 0.5, 0.5, 0.0692], ["N", 0.6667, 0.8333, 0.0692], ["N", 0.5, 0.0, 0.0692], ["N", 0.6667, 0.3333, 0.0692], ["N", 0.8333, 0.6667, 0.0692], ["N", 0.8333, 0.1667, 0.0692], ["Ga", 0.0, 0.5, 0.1111], ["Ga", 0.1667, 0.8333, 0.1111], ["Ga", 0.0, 0.0, 0.1111], ["Ga", 0.1667, 0.3333, 0.1111], ["Ga", 0.3333, 0.6667, 0.1111], ["Ga", 0.3333, 0.1667, 0.1111], ["Ga", 0.5, 0.5, 0.1111], ["Ga", 0.6667, 0.8333, 0.1111], ["Ga", 0.5, 0.0, 0.1111], ["Ga", 0.6667, 0.3333, 0.1111], ["Ga", 0.8333, 0.6667, 0.1111], ["Ga", 0.8333, 0.1667, 0.1111], ["N", 0.1667, 0.6667, 0.1248], ["N", 0.3333, 1.0, 0.1248], ["N", 0.1667, 0.1667, 0.1248], ["N", 0.3333, 0.5, 0.1248], ["N", 0.5, 0.8333, 0.1248], ["N", 0.5, 0.3333, 0.1248], ["N", 0.6667, 0.6667, 0.1248], ["N", 0.8333, 1.0, 0.1248], ["N", 0.6667, 0.1667, 0.1248], ["N", 0.8333, 0.5, 0.1248], ["N", 0.0, 0.8333, 0.1248], ["N", 1.0, 0.3333, 0.1248], ["Ga", 0.1667, 0.6667, 0.1666], ["Ga", 0.3333, 1.0, 0.1666], ["Ga", 0.1667, 0.1667, 0.1666], ["Ga", 0.3333, 0.5, 0.1666], ["Ga", 0.5, 0.8333, 0.1666], ["Ga", 0.5, 0.3333, 0.1666], ["Ga", 0.6667, 0.6667, 0.1666], ["Ga", 0.8333, 1.0, 0.1666], ["Ga", 0.6667, 0.1667, 0.1666], ["Ga", 0.8333, 0.5, 0.1666], ["Ga", 0.0, 0.8333, 0.1666], ["Ga", 1.0, 0.3333, 0.1666], ["N", 0.0, 0.5, 0.1803], ["N", 0.1667, 0.8333, 0.1803], ["N", 0.0, 0.0, 0.1803], ["N", 0.1667, 0.3333, 0.1803], ["N", 0.3333, 0.6667, 0.1803], ["N", 0.3333, 0.1667, 0.1803], ["N", 0.5, 0.5, 0.1803], ["N", 0.6667, 0.8333, 0.1803], ["N", 0.5, 0.0, 0.1803], ["N", 0.6667, 0.3333, 0.1803], ["N", 0.8333, 0.6667, 0.1803], ["N", 0.8333, 0.1667, 0.1803], ["Ga", 0.0, 0.5, 0.2222], ["Ga", 0.1667, 0.8333, 0.2222], ["Ga", 0.0, 0.0, 0.2222], ["Ga", 0.1667, 0.3333, 0.2222], ["Ga", 0.3333, 0.6667, 0.2222], ["Ga", 0.3333, 0.1667, 0.2222], ["Ga", 0.5, 0.5, 0.2222], ["Ga", 0.6667, 0.8333, 0.2222], ["Ga", 0.5, 0.0, 0.2222], ["Ga", 0.6667, 0.3333, 0.2222], ["Ga", 0.8333, 0.6667, 0.2222], ["Ga", 0.8333, 0.1667, 0.2222], ["N", 0.1667, 0.6667, 0.2359], ["N", 0.3333, 1.0, 0.2359], ["N", 0.1667, 0.1667, 0.2359], ["N", 0.3333, 0.5, 0.2359], ["N", 0.5, 0.8333, 0.2359], ["N", 0.5, 0.3333, 0.2359], ["N", 0.6667, 0.6667, 0.2359], ["N", 0.8333, 1.0, 0.2359], ["N", 0.6667, 0.1667, 0.2359], ["N", 0.8333, 0.5, 0.2359], ["N", 0.0, 0.8333, 0.2359], ["N", 1.0, 0.3333, 0.2359], ["H", 0.3333, 1.0, 0.2577], ["H", 0.1667, 0.1667, 0.2577], ["H", 0.3333, 0.5, 0.2577], ["H", 0.5, 0.8333, 0.2577], ["H", 0.6667, 0.6667, 0.2577], ["H", 0.6667, 0.1667, 0.2577], ["H", 0.8333, 0.5, 0.2577], ["H", 0.0, 0.8333, 0.2577], ["H", 1.0, 0.3333, 0.2577], ["Sc", 0.4927, 0.3441, 0.662], ["O", 0.7829, 0.2227, 0.8003], ["O", 0.8369, 0.2851, 0.9033], ["O", 0.1684, 0.0204, 0.7481], ["Sc", 0.5155, 0.2256, 0.8272], ["O", 0.1708, 0.2597, 0.7367], ["O", 0.8248, 0.1572, 0.9607], ["O", 0.5582, 0.7734, 0.7932], ["O", 0.3261, 0.7863, 0.8036], ["O", 0.8888, 0.9907, 0.8083], ["Ti", 0.515, 0.3329, 0.9322], ["Sc", 0.0121, 0.8539, 0.721], ["O", 0.5874, 0.8648, 0.7407], ["O", 0.3308, 0.6549, 0.9611], ["Sc", 0.1605, 0.6557, 0.9386], ["O", 0.3533, 0.8341, 0.9163], ["Sc", 0.5344, 0.986, 0.7184], ["O", 0.9811, 0.9887, 0.6392], ["Sc", 0.4917, 0.8261, 0.6625], ["O", 0.4806, 0.9878, 0.9632], ["O", 0.1781, 0.8586, 0.6388], ["O", 0.9627, 0.1624, 0.6947], ["O", 0.3087, 0.7465, 0.8572], ["Sc", 0.6962, 0.784, 0.7597], ["O", 0.0562, 0.7245, 0.7533], ["Sc", 0.1619, 0.1665, 0.941], ["O", 0.5077, 0.6699, 0.6884], ["O", 0.1653, 0.984, 0.6915], ["O", 0.7007, 0.3162, 0.8498], ["O", 0.0054, 0.1524, 0.9132], ["Sc", 0.0316, 0.0912, 0.7654], ["O", 0.3766, 0.8669, 0.6893], ["Sc", 0.0665, 0.0157, 0.8273], ["O", 0.7523, 0.4181, 0.7569], ["Ti", 0.429, 0.7155, 0.8236], ["Sc", 0.8507, 0.5062, 0.6671], ["O", 0.8346, 0.8327, 0.9142], ["O", 0.1673, 0.354, 0.6382], ["O", 0.5431, 0.5833, 0.7437], ["Sc", 0.2596, 0.1485, 0.8817], ["O", 0.8446, 0.6669, 0.641], ["O", 0.4744, 0.2898, 0.741], ["O", 0.4955, 0.1716, 0.6897], ["Sc", 0.9975, 0.8218, 0.9306], ["O", 0.1214, 0.1793, 0.8576], ["O", 0.3199, 0.655, 0.6402], ["Sc", 0.6553, 0.1559, 0.885], ["O", 0.1775, 0.0109, 0.9157], ["O", 0.1696, 0.1675, 0.8001], ["O", 0.4983, 0.999, 0.6396], ["Sc", 0.6475, 0.3258, 0.7164], ["O", 0.5818, 0.8378, 0.8469], ["Sc", 0.0138, 0.8489, 0.6594], ["O", 0.6569, 0.3285, 0.9592], ["O", 0.0514, 0.6834, 0.9069], ["Sc", 0.6742, 0.6629, 0.9331], ["O", 0.3409, 0.1654, 0.9604], ["Sc", 0.8312, 0.326, 0.9435], ["Ti", 0.038, 0.2919, 0.7203], ["Sc", 0.8439, 0.0098, 0.6666], ["O", 0.64, 0.9792, 0.9083], ["O", 0.4997, 0.4934, 0.9582], ["O", 0.3639, 0.0427, 0.807], ["O", 0.673, 0.1711, 0.7384], ["Sc", 0.3311, 0.4917, 0.9323], ["O", 0.8947, 0.9008, 0.7475], ["Sc", 0.9854, 0.2453, 0.8789], ["O", 0.9124, 0.521, 0.8097], ["O", 0.0522, 0.8346, 0.8036], ["O", 0.673, 0.3392, 0.6398], ["O", 0.0087, 0.5003, 0.64], ["Sc", 0.3327, 0.9984, 0.6655], ["O", 0.164, 0.8282, 0.9594], ["Sc", 0.8318, 0.0013, 0.9326], ["O", 0.6685, 0.8263, 0.6417], ["Ti", 0.3218, 0.9199, 0.838], ["O", 0.374, 0.3772, 0.6962], ["O", 0.3988, 0.2621, 0.8523], ["O", 0.355, 0.1716, 0.6404], ["Ti", 0.9335, 0.6675, 0.7859], ["O", 0.2992, 0.6072, 0.7356], ["O", 0.6723, 0.4922, 0.6874], ["Sc", 0.5005, 0.837, 0.9447], ["O", 0.6726, 0.8346, 0.9603], ["Sc", 0.4104, 0.7671, 0.7628], ["O", 0.6318, 0.4789, 0.9133], ["O", 0.8576, 0.8333, 0.6873], ["Sc", 0.2962, 0.1882, 0.7197], ["O", 0.8093, 0.1402, 0.855], ["O", 0.8387, 0.6805, 0.9583], ["O", 0.1873, 0.5242, 0.908], ["Sc", 0.1081, 0.6069, 0.721], ["O", 0.5303, 0.5119, 0.6394], ["O", 0.4923, 0.3638, 0.8029], ["Sc", 0.3152, 0.3341, 0.8233], ["O", 0.3688, 0.9096, 0.7483], ["O", 0.489, 0.038, 0.8543], ["Sc", 0.6819, 0.174, 0.661], ["Sc", 0.3435, 0.0013, 0.9355], ["O", 0.8224, 0.1483, 0.6391], ["O", 0.1407, 0.4671, 0.6935], ["Sc", 0.4857, 0.8145, 0.8857], ["Sc", 0.7354, 0.0086, 0.8225], ["O", 0.0025, 0.6725, 0.6944], ["Ti", 0.1623, 0.4932, 0.6546], ["O", 0.7959, 0.3321, 0.6888], ["O", 0.9209, 0.186, 0.7537], ["O", 0.3299, 0.3119, 0.9142], ["Ti", 0.4101, 0.5427, 0.7151], ["O", 0.9824, 0.4232, 0.7389], ["O", 0.9983, 0.4941, 0.9607], ["O", 0.3519, 0.5308, 0.8265], ["O", 0.9942, 0.9954, 0.9599], ["O", 0.6585, 0.9996, 0.684], ["Sc", 0.1257, 0.6032, 0.8776], ["Sc", 0.2347, 0.9219, 0.7738], ["Ti", 0.8188, 0.2835, 0.7602], ["O", 0.1915, 0.3428, 0.9607], ["O", 0.013, 0.4219, 0.8545], ["O", 0.7655, 0.6541, 0.7807], ["O", 0.4944, 0.1748, 0.9105], ["Sc", 0.5915, 0.4518, 0.7675], ["Sc", 0.6781, 0.6673, 0.6665], ["O", 0.4989, 0.6805, 0.9141], ["Ti", 0.8573, 0.3602, 0.8304], ["O", 0.1982, 0.9626, 0.8547]]}, "structure_after_r2scan": {"lattice_angstrom": [[9.567, 5.524, 0.0], [-9.567, 5.524, 0.0], [0.0, 0.0, 46.754]], "sites_fractional": [["Ga", 0.0006, 0.5013, 0.5991], ["Ga", 0.1721, 0.838, 0.5997], ["Ga", 0.0008, 0.0033, 0.5996], ["Ga", 0.169, 0.3354, 0.5992], ["Ga", 0.3352, 0.6683, 0.5998], ["Ga", 0.3364, 0.1689, 0.6011], ["Ga", 0.5051, 0.5054, 0.6003], ["Ga", 0.6714, 0.8365, 0.6014], ["Ga", 0.5017, 0.0038, 0.6002], ["Ga", 0.6672, 0.3363, 0.6003], ["Ga", 0.8361, 0.6688, 0.6003], ["Ga", 0.8353, 0.1677, 0.5997], ["N", 0.1687, 0.6689, 0.5864], ["N", 0.3371, 0.004, 0.5859], ["N", 0.1696, 0.169, 0.5869], ["N", 0.3375, 0.5034, 0.5864], ["N", 0.5029, 0.8355, 0.5875], ["N", 0.5016, 0.3368, 0.5865], ["N", 0.6716, 0.6716, 0.5866], ["N", 0.8337, 0.0012, 0.5859], ["N", 0.6684, 0.1699, 0.5865], ["N", 0.835, 0.5023, 0.5865], ["N", 0.0027, 0.8355, 0.5866], ["N", 0.0012, 0.3348, 0.586], ["Ga", 0.1671, 0.6673, 0.5446], ["Ga", 0.3341, 0.0009, 0.5446], ["Ga", 0.1674, 0.1669, 0.5449], ["Ga", 0.3343, 0.5006, 0.5447], ["Ga", 0.5008, 0.8339, 0.5451], ["Ga", 0.5, 0.3336, 0.5449], ["Ga", 0.6675, 0.6676, 0.5449], ["Ga", 0.833, 0.9998, 0.5446], ["Ga", 0.6668, 0.1671, 0.5448], ["Ga", 0.8332, 0.5003, 0.5447], ["Ga", 0.0002, 0.8334, 0.5449], ["Ga", 0.9998, 0.3332, 0.5444], ["N", 0.0, 0.5, 0.5309], ["N", 0.1667, 0.8333, 0.5309], ["N", 0.0, 0.0, 0.5309], ["N", 0.1667, 0.3333, 0.5309], ["N", 0.3333, 0.6667, 0.5309], ["N", 0.3333, 0.1667, 0.5309], ["N", 0.5, 0.5, 0.5309], ["N", 0.6667, 0.8333, 0.5309], ["N", 0.5, 0.0, 0.5309], ["N", 0.6667, 0.3333, 0.5309], ["N", 0.8333, 0.6667, 0.5309], ["N", 0.8333, 0.1667, 0.5309], ["Ga", 0.0, 0.5, 0.489], ["Ga", 0.1667, 0.8333, 0.489], ["Ga", 0.0, 0.0, 0.489], ["Ga", 0.1667, 0.3333, 0.489], ["Ga", 0.3333, 0.6667, 0.489], ["Ga", 0.3333, 0.1667, 0.489], ["Ga", 0.5, 0.5, 0.489], ["Ga", 0.6667, 0.8333, 0.489], ["Ga", 0.5, 0.0, 0.489], ["Ga", 0.6667, 0.3333, 0.489], ["Ga", 0.8333, 0.6667, 0.489], ["Ga", 0.8333, 0.1667, 0.489], ["N", 0.1667, 0.6667, 0.4753], ["N", 0.3333, 1.0, 0.4753], ["N", 0.1667, 0.1667, 0.4753], ["N", 0.3333, 0.5, 0.4753], ["N", 0.5, 0.8333, 0.4753], ["N", 0.5, 0.3333, 0.4753], ["N", 0.6667, 0.6667, 0.4753], ["N", 0.8333, 1.0, 0.4753], ["N", 0.6667, 0.1667, 0.4753], ["N", 0.8333, 0.5, 0.4753], ["N", 0.0, 0.8333, 0.4753], ["N", 1.0, 0.3333, 0.4753], ["Ga", 0.1667, 0.6667, 0.4335], ["Ga", 0.3333, 1.0, 0.4335], ["Ga", 0.1667, 0.1667, 0.4335], ["Ga", 0.3333, 0.5, 0.4335], ["Ga", 0.5, 0.8333, 0.4335], ["Ga", 0.5, 0.3333, 0.4335], ["Ga", 0.6667, 0.6667, 0.4335], ["Ga", 0.8333, 1.0, 0.4335], ["Ga", 0.6667, 0.1667, 0.4335], ["Ga", 0.8333, 0.5, 0.4335], ["Ga", 0.0, 0.8333, 0.4335], ["Ga", 1.0, 0.3333, 0.4335], ["N", 0.0, 0.5, 0.4198], ["N", 0.1667, 0.8333, 0.4198], ["N", 0.0, 0.0, 0.4198], ["N", 0.1667, 0.3333, 0.4198], ["N", 0.3333, 0.6667, 0.4198], ["N", 0.3333, 0.1667, 0.4198], ["N", 0.5, 0.5, 0.4198], ["N", 0.6667, 0.8333, 0.4198], ["N", 0.5, 0.0, 0.4198], ["N", 0.6667, 0.3333, 0.4198], ["N", 0.8333, 0.6667, 0.4198], ["N", 0.8333, 0.1667, 0.4198], ["Ga", 0.0, 0.5, 0.3779], ["Ga", 0.1667, 0.8333, 0.3779], ["Ga", 0.0, 0.0, 0.3779], ["Ga", 0.1667, 0.3333, 0.3779], ["Ga", 0.3333, 0.6667, 0.3779], ["Ga", 0.3333, 0.1667, 0.3779], ["Ga", 0.5, 0.5, 0.3779], ["Ga", 0.6667, 0.8333, 0.3779], ["Ga", 0.5, 0.0, 0.3779], ["Ga", 0.6667, 0.3333, 0.3779], ["Ga", 0.8333, 0.6667, 0.3779], ["Ga", 0.8333, 0.1667, 0.3779], ["N", 0.1667, 0.6667, 0.3642], ["N", 0.3333, 1.0, 0.3642], ["N", 0.1667, 0.1667, 0.3642], ["N", 0.3333, 0.5, 0.3642], ["N", 0.5, 0.8333, 0.3642], ["N", 0.5, 0.3333, 0.3642], ["N", 0.6667, 0.6667, 0.3642], ["N", 0.8333, 1.0, 0.3642], ["N", 0.6667, 0.1667, 0.3642], ["N", 0.8333, 0.5, 0.3642], ["N", 0.0, 0.8333, 0.3642], ["N", 1.0, 0.3333, 0.3642], ["H", 0.3333, 1.0, 0.3424], ["H", 0.1667, 0.1667, 0.3424], ["H", 0.3333, 0.5, 0.3424], ["H", 0.5, 0.8333, 0.3424], ["H", 0.6667, 0.6667, 0.3424], ["H", 0.6667, 0.1667, 0.3424], ["H", 0.8333, 0.5, 0.3424], ["H", 0.0, 0.8333, 0.3424], ["H", 1.0, 0.3333, 0.3424], ["Ga", 0.9964, 0.496, 0.0003], ["Ga", 0.1635, 0.8318, 0.9999], ["Ga", 0.9954, 0.9951, 0.0001], ["Ga", 0.1653, 0.3329, 0.0001], ["Ga", 0.3296, 0.6609, 0.0017], ["Ga", 0.3324, 0.1647, 0.0003], ["Ga", 0.4965, 0.496, 0.9987], ["Ga", 0.6679, 0.8305, 0.0008], ["Ga", 0.4972, 0.0008, 0.0021], ["Ga", 0.6612, 0.3314, 0.9992], ["Ga", 0.8317, 0.6641, 0.998], ["Ga", 0.8304, 0.1619, 0.0], ["N", 0.1635, 0.6644, 0.0136], ["N", 0.3284, 0.9974, 0.0145], ["N", 0.1637, 0.1636, 0.0132], ["N", 0.3328, 0.497, 0.0142], ["N", 0.499, 0.8308, 0.0135], ["N", 0.4974, 0.3319, 0.0136], ["N", 0.6643, 0.662, 0.013], ["N", 0.8316, 0.9976, 0.0141], ["N", 0.6659, 0.1674, 0.0138], ["N", 0.8298, 0.4977, 0.013], ["N", 0.9967, 0.8299, 0.0135], ["N", 0.9977, 0.33, 0.0137], ["Ga", 0.166, 0.6666, 0.0555], ["Ga", 0.3321, 0.9997, 0.0558], ["Ga", 0.1663, 0.1662, 0.0551], ["Ga", 0.3338, 0.4993, 0.0556], ["Ga", 0.5002, 0.833, 0.0555], ["Ga", 0.5, 0.3335, 0.0553], ["Ga", 0.6665, 0.6655, 0.055], ["Ga", 0.8334, 0.0, 0.0557], ["Ga", 0.6672, 0.1676, 0.0555], ["Ga", 0.8326, 0.5, 0.0549], ["Ga", 0.9992, 0.8326, 0.0552], ["Ga", 0.9999, 0.3329, 0.0554], ["N", 0.0, 0.5, 0.0692], ["N", 0.1667, 0.8333, 0.0692], ["N", 0.0, 0.0, 0.0692], ["N", 0.1667, 0.3333, 0.0692], ["N", 0.3333, 0.6667, 0.0692], ["N", 0.3333, 0.1667, 0.0692], ["N", 0.5, 0.5, 0.0692], ["N", 0.6667, 0.8333, 0.0692], ["N", 0.5, 0.0, 0.0692], ["N", 0.6667, 0.3333, 0.0692], ["N", 0.8333, 0.6667, 0.0692], ["N", 0.8333, 0.1667, 0.0692], ["Ga", 0.0, 0.5, 0.1111], ["Ga", 0.1667, 0.8333, 0.1111], ["Ga", 0.0, 0.0, 0.1111], ["Ga", 0.1667, 0.3333, 0.1111], ["Ga", 0.3333, 0.6667, 0.1111], ["Ga", 0.3333, 0.1667, 0.1111], ["Ga", 0.5, 0.5, 0.1111], ["Ga", 0.6667, 0.8333, 0.1111], ["Ga", 0.5, 0.0, 0.1111], ["Ga", 0.6667, 0.3333, 0.1111], ["Ga", 0.8333, 0.6667, 0.1111], ["Ga", 0.8333, 0.1667, 0.1111], ["N", 0.1667, 0.6667, 0.1248], ["N", 0.3333, 1.0, 0.1248], ["N", 0.1667, 0.1667, 0.1248], ["N", 0.3333, 0.5, 0.1248], ["N", 0.5, 0.8333, 0.1248], ["N", 0.5, 0.3333, 0.1248], ["N", 0.6667, 0.6667, 0.1248], ["N", 0.8333, 1.0, 0.1248], ["N", 0.6667, 0.1667, 0.1248], ["N", 0.8333, 0.5, 0.1248], ["N", 0.0, 0.8333, 0.1248], ["N", 1.0, 0.3333, 0.1248], ["Ga", 0.1667, 0.6667, 0.1666], ["Ga", 0.3333, 1.0, 0.1666], ["Ga", 0.1667, 0.1667, 0.1666], ["Ga", 0.3333, 0.5, 0.1666], ["Ga", 0.5, 0.8333, 0.1666], ["Ga", 0.5, 0.3333, 0.1666], ["Ga", 0.6667, 0.6667, 0.1666], ["Ga", 0.8333, 1.0, 0.1666], ["Ga", 0.6667, 0.1667, 0.1666], ["Ga", 0.8333, 0.5, 0.1666], ["Ga", 0.0, 0.8333, 0.1666], ["Ga", 1.0, 0.3333, 0.1666], ["N", 0.0, 0.5, 0.1803], ["N", 0.1667, 0.8333, 0.1803], ["N", 0.0, 0.0, 0.1803], ["N", 0.1667, 0.3333, 0.1803], ["N", 0.3333, 0.6667, 0.1803], ["N", 0.3333, 0.1667, 0.1803], ["N", 0.5, 0.5, 0.1803], ["N", 0.6667, 0.8333, 0.1803], ["N", 0.5, 0.0, 0.1803], ["N", 0.6667, 0.3333, 0.1803], ["N", 0.8333, 0.6667, 0.1803], ["N", 0.8333, 0.1667, 0.1803], ["Ga", 0.0, 0.5, 0.2222], ["Ga", 0.1667, 0.8333, 0.2222], ["Ga", 0.0, 0.0, 0.2222], ["Ga", 0.1667, 0.3333, 0.2222], ["Ga", 0.3333, 0.6667, 0.2222], ["Ga", 0.3333, 0.1667, 0.2222], ["Ga", 0.5, 0.5, 0.2222], ["Ga", 0.6667, 0.8333, 0.2222], ["Ga", 0.5, 0.0, 0.2222], ["Ga", 0.6667, 0.3333, 0.2222], ["Ga", 0.8333, 0.6667, 0.2222], ["Ga", 0.8333, 0.1667, 0.2222], ["N", 0.1667, 0.6667, 0.2359], ["N", 0.3333, 1.0, 0.2359], ["N", 0.1667, 0.1667, 0.2359], ["N", 0.3333, 0.5, 0.2359], ["N", 0.5, 0.8333, 0.2359], ["N", 0.5, 0.3333, 0.2359], ["N", 0.6667, 0.6667, 0.2359], ["N", 0.8333, 1.0, 0.2359], ["N", 0.6667, 0.1667, 0.2359], ["N", 0.8333, 0.5, 0.2359], ["N", 0.0, 0.8333, 0.2359], ["N", 1.0, 0.3333, 0.2359], ["H", 0.3333, 1.0, 0.2577], ["H", 0.1667, 0.1667, 0.2577], ["H", 0.3333, 0.5, 0.2577], ["H", 0.5, 0.8333, 0.2577], ["H", 0.6667, 0.6667, 0.2577], ["H", 0.6667, 0.1667, 0.2577], ["H", 0.8333, 0.5, 0.2577], ["H", 0.0, 0.8333, 0.2577], ["H", 1.0, 0.3333, 0.2577], ["Sc", 0.4932, 0.35, 0.662], ["O", 0.8084, 0.256, 0.7981], ["O", 0.8221, 0.2632, 0.9031], ["O", 0.1747, 0.0256, 0.7461], ["Sc", 0.4912, 0.2145, 0.8295], ["O", 0.1727, 0.2625, 0.7341], ["O", 0.8229, 0.1556, 0.9604], ["O", 0.5436, 0.7794, 0.7984], ["O", 0.3036, 0.7742, 0.8039], ["O", 0.8419, 0.9337, 0.8078], ["Ti", 0.5083, 0.3279, 0.9317], ["Sc", 0.0123, 0.8543, 0.7198], ["O", 0.5972, 0.8719, 0.7452], ["O", 0.3254, 0.6513, 0.9618], ["Sc", 0.157, 0.6542, 0.9395], ["O", 0.3385, 0.8268, 0.9183], ["Sc", 0.5454, 0.987, 0.7209], ["O", 0.9831, 0.9934, 0.6386], ["Sc", 0.4953, 0.8316, 0.6636], ["O", 0.4756, 0.9864, 0.9635], ["O", 0.1827, 0.8628, 0.6386], ["O", 0.9667, 0.1738, 0.6927], ["O", 0.2786, 0.7267, 0.8576], ["Sc", 0.7117, 0.8009, 0.7666], ["O", 0.0578, 0.7279, 0.7521], ["Sc", 0.1579, 0.1631, 0.9415], ["O", 0.5201, 0.6828, 0.6898], ["O", 0.165, 0.9841, 0.6902], ["O", 0.6827, 0.2966, 0.8483], ["O", 0.0054, 0.1408, 0.911], ["Sc", 0.0389, 0.0984, 0.7607], ["O", 0.3842, 0.8766, 0.6906], ["Sc", 0.035, 0.9908, 0.8249], ["O", 0.7588, 0.4326, 0.7566], ["Ti", 0.3886, 0.6915, 0.8258], ["Sc", 0.8528, 0.5107, 0.6671], ["O", 0.8278, 0.8279, 0.9146], ["O", 0.1695, 0.3614, 0.6381], ["O", 0.5484, 0.5942, 0.7473], ["Sc", 0.2146, 0.1318, 0.881], ["O", 0.8464, 0.6703, 0.6406], ["O", 0.4779, 0.3019, 0.742], ["O", 0.4825, 0.185, 0.691], ["Sc", 0.9902, 0.8147, 0.9311], ["O", 0.0831, 0.1552, 0.8542], ["O", 0.3231, 0.6627, 0.6404], ["Sc", 0.6364, 0.1328, 0.8855], ["O", 0.1689, 0.003, 0.9159], ["O", 0.1419, 0.1484, 0.7984], ["O", 0.5015, 0.0038, 0.6401], ["Sc", 0.6476, 0.3364, 0.7168], ["O", 0.5418, 0.7822, 0.8518], ["Sc", 0.0173, 0.8539, 0.6585], ["O", 0.6545, 0.3275, 0.9592], ["O", 0.036, 0.6708, 0.9081], ["Sc", 0.6663, 0.6577, 0.9336], ["O", 0.3352, 0.1623, 0.9606], ["Sc", 0.8243, 0.3214, 0.9428], ["Ti", 0.0418, 0.3013, 0.7187], ["Sc", 0.8472, 0.0142, 0.6664], ["O", 0.619, 0.9609, 0.9091], ["O", 0.4945, 0.4889, 0.9586], ["O", 0.3489, 0.0344, 0.8082], ["O", 0.6723, 0.1808, 0.7382], ["Sc", 0.3241, 0.4857, 0.933], ["O", 0.8969, 0.901, 0.7473], ["Sc", 0.953, 0.2151, 0.8763], ["O", 0.9118, 0.538, 0.8126], ["O", 0.0493, 0.8335, 0.8016], ["O", 0.6732, 0.3412, 0.6399], ["O", 0.009, 0.5047, 0.6394], ["Sc", 0.3347, 0.0036, 0.666], ["O", 0.1565, 0.8255, 0.9598], ["Sc", 0.8293, 0.9979, 0.9331], ["O", 0.6703, 0.8319, 0.6416], ["Ti", 0.2955, 0.9063, 0.8384], ["O", 0.3831, 0.3909, 0.6967], ["O", 0.3631, 0.2461, 0.8526], ["O", 0.3579, 0.1765, 0.6401], ["Ti", 0.9298, 0.6649, 0.7848], ["O", 0.3068, 0.6132, 0.7352], ["O", 0.6757, 0.4998, 0.6871], ["Sc", 0.4977, 0.8364, 0.9458], ["O", 0.6698, 0.8334, 0.9607], ["Sc", 0.4117, 0.7664, 0.7647], ["O", 0.6248, 0.4753, 0.913], ["O", 0.8624, 0.8397, 0.6866], ["Sc", 0.3081, 0.1953, 0.7184], ["O", 0.7709, 0.093, 0.8566], ["O", 0.8318, 0.6775, 0.9588], ["O", 0.1878, 0.5293, 0.9083], ["Sc", 0.1158, 0.6185, 0.7207], ["O", 0.5323, 0.5183, 0.6393], ["O", 0.4737, 0.3508, 0.8036], ["Sc", 0.2889, 0.3154, 0.8211], ["O", 0.3729, 0.9088, 0.7495], ["O", 0.4598, 0.015, 0.8565], ["Sc", 0.6855, 0.1776, 0.6611], ["Sc", 0.3377, 0.9996, 0.9358], ["O", 0.8224, 0.1516, 0.6387], ["O", 0.1381, 0.4774, 0.6928], ["Sc", 0.4526, 0.7892, 0.8884], ["Sc", 0.6909, 0.9381, 0.8279], ["O", 0.0049, 0.6774, 0.6938], ["Ti", 0.1639, 0.501, 0.6543], ["O", 0.7933, 0.336, 0.689], ["O", 0.9234, 0.1927, 0.751], ["O", 0.3211, 0.3054, 0.9144], ["Ti", 0.4252, 0.5549, 0.7169], ["O", 0.9895, 0.4344, 0.7384], ["O", 0.9925, 0.4882, 0.9606], ["O", 0.3126, 0.5085, 0.8225], ["O", 0.9878, 0.994, 0.9602], ["O", 0.6631, 0.0054, 0.6848], ["Sc", 0.0997, 0.5829, 0.8789], ["Sc", 0.2312, 0.9212, 0.7729], ["Ti", 0.827, 0.296, 0.7588], ["O", 0.184, 0.3378, 0.961], ["O", 0.9906, 0.4003, 0.855], ["O", 0.7625, 0.6541, 0.7831], ["O", 0.4949, 0.1703, 0.9118], ["Sc", 0.5899, 0.455, 0.7698], ["Sc", 0.6819, 0.6735, 0.6666], ["O", 0.4896, 0.6717, 0.9162], ["Ti", 0.8475, 0.3671, 0.8294], ["O", 0.17, 0.9508, 0.8539]]}, "definitions": "The barrier for holes is the channel's valence edge less the insulator's, and that for electrons is the insulator's conduction edge less the channel's. By our own rule, the glass's valence edge passes over one filled level for every 20 anions, which in oxides usually puts it 0.2 to 0.7 eV under the highest, and with nitrogen can put it further. Its conduction edge passes over up to as many empty levels that are spread over fewer than ten atoms.", "run_times": ["r²SCAN and HSE06 on the channel's crystal (4 atoms): 11 s on 16 vCPUs (Intel Xeon).", "melt, quench and vibrations of the glass with PET-MAD, 6 runs (104 atoms): 1,713 to 5,032 s each on 4 vCPUs (AMD EPYC).", "r²SCAN relaxation of the glass in the DFT code, 6 runs (104 atoms): 136 to 363 s each on 16 vCPUs (AMD EPYC).", "levels of the glass in the DFT code, once with HSE06 and twice with dielectric-dependent PBE0, 6 runs (104 atoms): 237 to 515 s each on 16 vCPUs (AMD EPYC, Intel Xeon).", "melt and quench of the insulator on the channel with PET-MAD, 10 runs (294 atoms): 732 to 5,197 s each on 16 vCPUs (AMD EPYC, Intel Xeon).", "r²SCAN relaxation of the stack in the DFT code, 10 runs (384 atoms): 395 to 773 s each on 16 vCPUs (AMD EPYC, Intel Xeon)."]}